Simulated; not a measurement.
{"formula": "Al2MoO6", "space_group": "P4_2/mnm", "property": "Seebeck coefficient against doping and temperature", "of": {"carriers": "holes"}, "method": {"name": "Boltzmann equation at a constant relaxation time, on HSE06's bands with spin–orbit coupling, as our own script fitted them to its levels and r²SCAN's", "program": "The DFT code and BoltzTraP2 26.3.1", "known_error": "In our only tests with gaps over 1 eV in r²SCAN, on three oxides and TiCoSb, whose gaps reach 2.2 eV, it fell short of all 14 measured coefficients, typically by a third. Our checks add no k-points between the lines that a note describes, so a value can occasionally be off by several times what they show, above all where many bands cross near an edge, as in a supercell."}, "notes": ["Each mass is that of one parabolic band with as many holes and the same conductivity or Seebeck coefficient.", "The values without an axis are for grains of all orientations side by side.", "While one sign of carrier conducts, the coefficient depends on how the relaxation time changes with energy, and not on its length. The second set of values has scattering in proportion to the density of states, which in doped crystals missed measurements by more, nearly always falling short, and sometimes had the wrong sign.", "The highest power factor is sought among the dopings of 10¹⁷ to 10²¹ per cm³ that give the coefficient the carriers' own sign, and leave the Fermi level within 0.5 eV of the gap.", "Doping only moves the Fermi level in the static crystal's bands, which is crude at 10²¹ per cm³. Phonon drag and polarons are left out, and whether the crystal can be so doped or so heated isn't calculated.", "The remaining notes are on the crystal's structure and ground state.", "The gap in r²SCAN is typically 20 to 30% too narrow, by our tests."], "structure": {"cell": {"a": 4.487, "c": 8.572}, "sites": [["Al", "4e", 0, 0, 0.336], ["Mo", "2a", 0, 0, 0], ["O", "4f", 0.305, 0.305, 0], ["O", "8j", 0.3019, 0.3019, 0.3338]], "relaxed_in": "r²SCAN", "starting_structure": "a calculated one from the Alexandria database"}, "values": {"net_doping_per_cm3": [1e+18, 1e+19, 1e+20, 1e+21], "seebeck_coefficient_microvolt_per_K": {"300 K": [561, 364, 176, 49], "600 K": [649, 451, 257, 93], "900 K": [701, 503, 307, 130]}, "seebeck_coefficient_with_scattering_by_density_of_states_microvolt_per_K": {"300 K": [518, 322, 140, 28], "600 K": [603, 405, 213, 58], "900 K": [651, 453, 258, 84]}, "seebeck_coefficient_by_axis_microvolt_per_K": {"a": {"300 K": [561, 363, 176, 49], "600 K": [649, 451, 256, 93], "900 K": [701, 503, 307, 130]}, "c": {"300 K": [null, null, 177, null], "600 K": [651, 453, 259, 93], "900 K": [702, 504, 308, 130]}}, "conductivity_over_relaxation_time_1e18_per_ohm_m_s": {"300 K": [0.017, 0.17, 1.7, 16], "600 K": [0.017, 0.17, 1.7, 16], "900 K": [0.016, 0.16, 1.6, 15]}, "conductivity_over_relaxation_time_by_axis_1e18_per_ohm_m_s": {"a": {"300 K": [0.019, 0.19, 1.9, 18], "600 K": [0.019, 0.19, 1.9, 17], "900 K": [0.018, 0.18, 1.8, 17]}, "c": {"300 K": [null, null, 1.2, 12], "600 K": [0.012, 0.12, 1.2, 12], "900 K": [0.012, 0.12, 1.2, 11]}}, "fermi_level_below_the_valence_band_top_eV": {"300 K": [-0.1, -0.04, 0.03, 0.21], "600 K": [-0.26, -0.14, -0.01, 0.2], "900 K": [-0.44, -0.26, -0.08, 0.18]}, "conductivity_mass_in_electron_masses": {"300 K": [1.7, 1.7, 1.7, 1.8], "600 K": [1.7, 1.7, 1.7, 1.8], "900 K": [1.8, 1.8, 1.8, 1.9]}, "seebeck_mass_in_electron_masses": {"300 K": [1.7, 1.7, 1.7, 1.7], "600 K": [1.7, 1.7, 1.7, 1.7], "900 K": [1.7, 1.7, 1.7, 1.7]}, "highest_power_factor_over_relaxation_time_1e10_W_per_m_K2_s": {"300 K": 5.5, "600 K": 15, "900 K": 25}, "doping_at_that_power_factor_per_cm3": {"300 K": 2e+20, "600 K": 5e+20, "900 K": 8e+20}, "seebeck_coefficient_at_that_power_factor_microvolt_per_K": {"300 K": 136, "600 K": 140, "900 K": 145}, "gap_of_these_bands_eV": 2.21}, "ground_state": {"method": "r²SCAN", "program": "dft", "energy_above_hull_meV_per_atom": 60, "magnetic_order": "none"}, "notes_on_the_results": {"notes": ["The bands are r²SCAN's, corrected by a fit to HSE06's own levels at 40 k-points. Near the edges the fit misses a point that is left out of it by about 2 meV, on average.", "The bands have a gap of 2.21 eV, against a gap of 1.22 eV in r²SCAN with spin–orbit coupling.", "Within 0.3 eV of their top, the valence bands have maxima at Γ (one valley).", "The sums count the calculated bands' states within 1.2 eV of the band edges, with BoltzTraP2's limit on the Fermi function's argument (fd._FD_XMAX) set to 60. For the second set, our script finds the mean squared velocity at each energy in bins of 0.005 meV, on up to eight randomly shifted k-meshes.", "BoltzTraP2 interpolated the bands from 246 k-points that symmetry leaves distinct, and misses further points near the edges by about 1 meV. The crystal's lattice planes lie up to 8.6 Å apart, so each k-point near a band edge was put on a line of 12 across the zone, at right angles to those planes. As a check, the sums were repeated with lines of half as many, and with a Fourier series that is smoother from one line to the next, each time with other random shifts. That changes the given tables of Seebeck coefficients and conductivities by 5% or less, with a coefficient's size taken as at least 86 μV/K and at most 500. Any that it changes by over 5%, or doesn't give, is null, as is an axis's coefficient wherever its conductivity is. So is any mass or power factor that rests on one, or itself changes by over 10%, or whose best doping isn't settled."]}, "run_times": {"this_property": ["r²SCAN+SOC single point with band energies, 6 runs (18 atoms, 75 k-points): from 8 s (bands at 10 k-points) to 17 s (bands at 55 k-points) on 16 vCPUs, summing to 80 s.", "Gaussian-process model of a hybrid's correction to the bands, 3 runs: 1 s each on 4 vCPUs (AMD EPYC), summing to 3 s.", "HSE06+SOC single point with band energies, 2 runs (18 atoms, 32 k-points, light settings): 75 s (bands at 12 k-points) and 2.8 min (bands at 18 k-points) on 16 vCPUs (AMD EPYC).", "BoltzTraP2, band interpolation and Boltzmann transport, 3 runs (18 atoms, 10 bands): from 14 s to 17 s (both of those: 246 irreducible k-points) on 4 vCPUs (AMD EPYC), summing to 47 s.", "BoltzTraP2, band interpolation and search for valleys (18 atoms, 10 bands, 87 irreducible k-points): 3 s on 4 vCPUs (AMD EPYC).", "Together these used 89 vCPU-minutes."]}}